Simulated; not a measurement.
{"formula": "CdAlAsSe", "space_group": "R3m", "property": "point defect", "of": {"defect": "C on As's site"}, "method": {"name": "DD-RSH-CAM supercell at one k-point, with the atoms held where r²SCAN+rVV10 left them after a search in PBEsol, and corrected for its size", "program": "VASP 6.6.1, with our DFT code for the band gap and the permittivities, and pydefect 0.10.1 for the correction", "known_error": "Four deep acceptors' levels were 0.4 to 1.2 eV deeper than measured."}, "notes": ["Charges from +1 to −1 were calculated, in a supercell of 48 atoms whose images lie 11.0 Å apart. There, at one mean-value k-point, away from Γ, VASP relaxed six defect structures with PBEsol, and then, with r²SCAN+rVV10, the best at each charge that the defect held. A relaxation stops, often at its first step in the second functional, once it is predicted to gain under 4 meV more in the first or 8 meV in the second, and that gain is counted. One that runs out of steps may have up to 50 meV left. The size correction (after Kumagai and Oba) uses a static permittivity of 10.0 to 10.5 by axis.", "Only the nearest neighbours are listed, so longer bonds may be left out.", "A shallow level's depth isn't the hybrid's own, since the model takes its mass and permittivity from the study in r²SCAN.", "The remaining notes are on the crystal's structure and ground state.", "The gap in r²SCAN+rVV10 is typically 20 to 30% too narrow, by our tests."], "caution": "Some of these results are doubtful; see the notes after them.", "values": {"host_band_gap_eV": 2.34, "stable_charges": [0, -1], "transition_levels": [{"charges": "0/-1", "above_valence_band_eV": 0.07, "below_conduction_band_eV": 2.27, "kind": "shallow acceptor"}]}, "structure": {"cell": {"a": 4.104, "c": 20.663}, "sites": [["Cd", "3a", 0, 0, 0], ["Al", "3a", 0, 0, 0.4935], ["As", "3a", 0, 0, 0.1254], ["Se", "3a", 0, 0, 0.6105]], "relaxed_in": "r²SCAN+rVV10", "starting_structure": "a calculated one, made by putting other elements into a structure from the Materials Project or the Crystallography Open Database and relaxing it with the learned potential PET-OMat"}, "ground_state": {"method": "r²SCAN+rVV10", "program": "our DFT code", "energy_above_hull_meV_per_atom": 11, "magnetic_order": "none"}, "notes_on_the_results": {"notes": ["VASP then ran DD-RSH-CAM on two of the defect's structures and on the perfect cell, with the atoms held. Those are the states that were stable in r²SCAN or might become so, and the hybrid hasn't tested any other charge. The valence-band top is the perfect cell's highest level, moved by r²SCAN's step from its k-point to the true top, and the gap of 2.3 eV is DD-RSH-CAM's by our DFT code. DD-RSH-CAM's share of exact exchange falls from 100% at short range to 14% at long range, which is the inverse of the crystal's electronic permittivity, and is half way between at 0.4 Å.", "As the Fermi level rises through the gap, the defect's charge goes from 0 to −1. (0/−1) is shallow: no deeper state of its hole was found, and a hydrogen-like model with a calculated band mass of 0.54 free-electron masses binds it by roughly 0.071 eV. No positive state was found to be stable in the gap.", "Counting from the valence-band top, the study from r²SCAN+rVV10's energies, in HSE06's gap of 2.0 eV, has (0/−1) shallow, about 0.071 eV from the valence-band top by a hydrogen-like model.", "At a charge of −1, it has 3 Al at 2.01 Å and 1 Cd at 2.24 Å, where As had 3 Al at 2.48 Å and 1 Cd at 2.59 Å.", "In DD-RSH-CAM some of the charge is in a band at a charge of 0, so that state is left out.", "These further numbers aren't settled. A state at a charge of 0 isn't counted, since some of the charge is in a band. If it is counted, then by DD-RSH-CAM's own states, at 0 and −1, (0/−1) lies 0.30 eV above the valence-band top. The energy of so spread a hole depends on the cell. At its one k-point, the perfect crystal's highest filled level lies 0.19 eV below the valence-band top, and the hole gains up to 0.23 eV by exchange with itself."]}, "run_times": {"this_property": ["Our DFT code, r²SCAN DFPT permittivity and Born charges with their ground state (4 atoms, 196 k-points, 9×9×9 k-mesh for the density and further k-points of its own for the field's response): 51 s on 4 vCPUs (AMD EPYC).", "Our DFT code, RPA@r²SCAN dielectric matrix at one q-point with its ground state (4 atoms, 4 k-points, 902 empty bands, 150 eV screening cutoff): 7 s on 16 vCPUs (AMD EPYC).", "Our DFT code, DD-RSH-CAM single point (4 atoms, 108 k-points): 17 s on 16 vCPUs (AMD EPYC).", "Our DFT code, r²SCAN single point, 2 runs (4 atoms): 6 s (108 k-points) and 7 s (400 k-points) on 4 vCPUs (Intel Xeon 6975P-C).", "Our DFT code, r²SCAN single point with band energies, 3 runs (4 atoms): from 4 s (108 k-points, bands at 3 k-points) to 10 s (108 k-points, bands at 68 k-points) on 4 vCPUs, summing to 21 s.", "Our DFT code, HSE06 single point (4 atoms, 108 k-points): 13 s on 16 vCPUs (AMD EPYC).", "Our DFT code, r²SCAN DFPT Γ-point phonons, permittivity and Born charges with their ground state (4 atoms, 196 k-points, 9×9×9 k-mesh for the density and further k-points of its own for the field's response): 78 s on 4 vCPUs (AMD EPYC).", "pydefect, finite-size charge corrections, 6 runs: 2 to 3 s each on 4 vCPUs, summing to 17 s.", "Its runs, timed or not, include those on the perfect crystal, and the semilocal search for the defect's structures."]}}